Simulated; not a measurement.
{"formula": "Fe3IrSi4", "space_group": "R3", "property": "magnetic ground state among collinear orders", "method": {"name": "r²SCAN", "program": "dft", "known_error": "On metals of V to Ni other than oxides and halides in our tests, it told rightly whether a magnet has a net moment or is an antiferromagnet in 82 of 96, made strong magnets' net moments 14% too large on average, and gave moments to 13 of 22 that have no magnetic order. Its competing phases and elements may have used any of our builds. Put on one zero, their energies agreed within 0.13 meV per atom in nine of ten, but about one magnetic run in fifty ended in another state."}, "notes": ["The moments are spins alone, and a site's is that within a sphere whose radius is about 0.4 of its atom's shortest bond.", "A label such as Si2 counts that element's sites, in the structure's order.", "The values with spin–orbit coupling rest on a further run, with no atom moved and the spins started along c. All the others leave it out.", "r²SCAN puts the magnetic metals Cr, Fe and Co too low in energy beside many of their compounds, so one that has been made can seem unstable, most of all where that element is among its competing phases.", "Plain r²SCAN's moments in the antiferromagnetic metals that we tested were about right where the measured ones are large, but 1 to 2 μB too high where those are about 2 μB or less. Plain r²SCAN also gives moments, small or large, to many metals that have no magnetic order."], "caution": "Some of these results are doubtful; see the notes after them.", "structure": {"cell": {"a": 6.402, "c": 7.904}, "sites": [["Fe", "9b", 0.0174, 0.254, 0], ["Ir", "3a", 0, 0, 0.5156], ["Si", "3a", 0, 0, 0.2143], ["Si", "9b", 0.1056, 0.7024, 0.4375]], "relaxed_in": "r²SCAN", "starting_structure": "a calculated one from the Materials Project"}, "values": {"magnetic_order": "antiferromagnetic", "kind_of_order_is_decided_in_this_method": false, "net_moment_μB_per_formula_unit": 0.0, "site_moments_μB": {"Fe": [1.62, -1.62, 1.59, -1.59, 0.97, -0.97], "Ir": [0.04, -0.04], "Si2": [0.04, -0.04, 0.0]}, "with_spin_orbit": {"sizes_of_spin_moments_μB": {"Fe": {"from": 0.97, "to": 1.61}}}, "without_it_on_the_same_k_points": {"sizes_of_spin_moments_μB": {"Fe": {"from": 0.97, "to": 1.62}}}, "list_of_orders": [{"order": "parallel spins", "energy_meV_per_magnetic_atom": 0}, {"order": "the ground state's order (spins opposed in 2/3 of the Fe–Fe pairs at 2.75 Å, none at 2.79 Å and 2/3 at 4.10 Å)", "energy_meV_per_magnetic_atom": 10.9}, {"order": "spins opposed in none of the Fe–Fe pairs at 2.75 Å, 1/3 at 2.79 Å and 1/3 at 4.10 Å", "energy_meV_per_magnetic_atom": 11.8}, {"order": "spins opposed in 2/3 of the Fe–Fe pairs at 2.75 Å, 1/3 at 2.79 Å and all at 4.10 Å", "energy_meV_per_magnetic_atom": 27}]}, "ground_state": {"method": "r²SCAN", "program": "dft", "energy_above_hull_meV_per_atom": 35}, "notes_on_the_results": {"notes": ["By their coarse meshes of k-points, the list's energies can be several meV off.", "The magnetic order is undecided, since the lowest states are too close to rank with confidence. One of them has a net moment of 3.1 μB per formula unit, and the values are for another. Spins are opposed in 2/3 of the Fe–Fe pairs at 2.73 Å and in none at 2.81 Å.", "This is the lowest state found from 16 collinear starts. The list's distances and energies, per Fe, are from rougher runs with fewer k-points, on the structure relaxed from parallel spins. With the two compared states relaxed and with the full k-points, this state lies 3.7 meV per Fe below parallel spins. The list leaves out further states, from +31 up.", "In its magnetic order, a distortion strains the crystal by up to 1.1% and shifts atoms by up to 0.04 Å, which is averaged out in the structure that is given."]}}